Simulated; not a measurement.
{"formula": "K3GeSe3", "space_group": "C2/m", "property": "effective masses", "method": {"name": "r²SCAN+rVV10 without spin–orbit coupling or phonons, as the bare bands' conductivity masses, averaged over each edge's carriers at 300 K", "program": "The DFT code and BoltzTraP2 26.3.1", "known_error": "In our tests against HSE06 with spin–orbit coupling, r²SCAN's mean masses were 8% off for the electrons of 12 semiconductors and 13% off for the holes of nine, which were mostly too light."}, "notes": ["A carrier's mass is the harmonic mean over directions.", "The distance to the next band is the least at one k-point, among the states within 0.1 eV of the edge.", "Coordinates of k are in the reciprocal axes of the conventional cell.", "The remaining notes are on the crystal's structure and ground state.", "The gap in r²SCAN+rVV10 is typically 20 to 30% too narrow, by our tests."], "caution": "The crystal's structure or ground state is in some doubt; see the notes after the results.", "structure": {"cell": {"a": 9.008, "b": 12.758, "c": 8.384, "beta": 116.49}, "sites": [["K", "4e", 0.25, 0.25, 0], ["K", "4h", 0, 0.1617, 0.5], ["K", "4i", 0.2887, 0, 0.3189], ["Ge", "4i", 0.3835, 0, 0.8483], ["Se", "4i", 0.1286, 0, 0.8673], ["Se", "8j", 0.0986, 0.3484, 0.3032]], "relaxed_in": "r²SCAN+rVV10", "starting_structure": "a calculated one from the Materials Project"}, "values": {"electron_mass_mₑ": 0.67, "electron_masses_by_direction_mₑ": {"at 3° from c": 0.49, "along b": 0.74, "at 3° from the normal to the bc plane": 0.92}, "electron_density_of_states_mass_mₑ": 1.0, "effective_density_of_conduction_states_at_300_K_per_cm3": 2.6e+19, "conduction_bottom_at": "near k = (0.34, 0, 0.32)", "distance_to_the_next_conduction_band_eV": 0.93, "hole_mass_mₑ": 1.3, "hole_masses_by_direction_mₑ": {"at 7° from the normal to the ab plane": 0.64, "along b": 1.5, "at 7° from a": 7.7}, "hole_density_of_states_mass_mₑ": 2.7, "effective_density_of_valence_states_at_300_K_per_cm3": 1.1e+20, "valence_top_at": "near k = (0.64, 0, 0.13)", "distance_to_the_next_valence_band_eV": 0.06}, "ground_state": {"method": "r²SCAN+rVV10", "program": "dft", "energy_above_hull_meV_per_atom": 0, "magnetic_order": "none"}, "notes_on_the_results": {"notes": ["The remaining notes are on the crystal's structure and ground state.", "Learned potentials relaxed some other structures of this formula and put them higher, and DFT didn't calculate them, so one may still be lower."]}, "run_times": {"this_property": ["r²SCAN+rVV10 single point with band energies, 5 runs (14 atoms, 3×3×3 k-mesh): from 10 s (bands at 44 k-points) to 27 s (bands at 320 k-points) on 16 vCPUs (AMD EPYC), summing to 1.8 min.", "r²SCAN+rVV10 single point with band energies (14 atoms, 3×3×3 k-mesh, bands at 2 k-points): 19 s on 4 vCPUs (Intel Xeon).", "BoltzTraP2, band interpolation and Boltzmann transport (14 atoms, 4 bands, 531 irreducible k-points): 5 s on 4 vCPUs (AMD EPYC).", "Together these used 30 vCPU-minutes."]}}